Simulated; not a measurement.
{"formula": "BaInTaO5", "space_group": "C2/c", "property": "large polarons", "method": {"name": "r²SCAN, by Fröhlich's model and Feynman's solution of it, from the band masses, the Born charges and the vibrations at Γ", "program": "dft", "known_error": "In our tests on six simple semiconductors and halides, the electrons' coupling lay within 20% of the value that follows from measurements in five (listed by Devreese, arXiv:cond-mat/0004497) and was half of it in CuCl (whose measured phonon we took from memory), and holes, edges of d or f bands and compounds of Pb, Bi or Po weren't tested."}, "notes": ["Spin–orbit coupling is left out. Where an edge is made of the levels of In or Ta, other than s levels, it can change that carrier's mass severalfold, and the other values change with the mass.", "Masses are in electron masses, at the polar phonons' energy from each band edge, and α is the Fröhlich coupling. The model leaves out short-range forces, which can trap a carrier whatever its α.", "Here k is in the reciprocal vectors of the cell that is given.", "The remaining notes are on the crystal's structure and ground state.", "In a wide-gap oxide of Ti, V, Nb, Ta, Mo or W, the gap in r²SCAN is typically 0 to 15% below the measured edge of absorption, by our tests."], "caution": "Some of these results are doubtful; see the notes after them.", "structure": {"cell": {"a": 7.218, "b": 9.798, "c": 7.71, "beta": 113.15}, "sites": [["Ba", "4e", 0, 0.3272, 0.25], ["In", "4e", 0, 0.691, 0.25], ["Ta", "4a", 0, 0, 0], ["O", "4e", 0, 0.0471, 0.25], ["O", "8f", 0.0939, 0.1907, 0.5827], ["O", "8f", 0.2143, 0.4416, 0.9186]], "relaxed_in": "r²SCAN", "starting_structure": "a guess, made by putting other elements into a known structure and scaling its cell"}, "values": {"electron_frohlich_coupling": 2.36, "electron_polaron_binding_meV": 143, "electron_polaron_mass_m_e": 0.76, "hole_frohlich_coupling": 6.43, "hole_polaron_binding_meV": null, "hole_polaron_mass_m_e": null, "mean_longitudinal_polar_phonon_meV": 59}, "ground_state": {"method": "r²SCAN", "program": "dft", "energy_above_hull_meV_per_atom": 96, "magnetic_order": "none"}, "notes_on_the_results": {"notes": ["ε∞ is 4.10 and ε₀ is 39.8, and 1/ε∞ − 1/ε₀, as a mean over directions, is 0.212. The longitudinal polar modes that screen most lie between 20 and 91 meV. One mean stands for them only roughly.", "Electrons, at Γ: the conductivity mass is 0.47, and α uses ⟨√m⟩² = 0.48. Summed over the polar modes, α is 2.36, and with a mean phonon of 59 meV the length √(ħ/2mω) is 11.6 Å. The polaron is bound by 143 meV, and its mass is 0.76.", "Holes, at a point near k = (0.24, 0.05, −0.1): the conductivity mass is 3.3, and α uses ⟨√m⟩² = 3.6. Summed over the polar modes, α is 6.43, and with a mean phonon of 58 meV the length √(ħ/2mω) is 4.3 Å. The polaron is bound by 426 meV, and its mass is 52. With the band's anisotropy, the coupling is taken to add to the polaron's mass as α = 7.10 would in a round band. By direction and band, the masses run from about 1.9 to 6.0 or more, so one mass stands for them only roughly. The polaron's binding and mass count as no value, since so strongly coupled a carrier may well trap itself and hop, which a large polaron's model doesn't describe."]}, "run_times": {"this_property": ["r²SCAN DFPT Γ-point phonons, permittivity and Born charges with their ground state (16 atoms, 45 k-points, further k-points of its own for the field's response): 57 s on 16 vCPUs (Intel Xeon).", "r²SCAN single point with band energies, 2 runs (16 atoms, 45 k-points): 22 s (bands at 105 k-points) and 23 s (bands at 393 k-points) on 16 vCPUs (Intel Xeon).", "r²SCAN single point with band energies (16 atoms, 45 k-points, bands at 1 k-point): 11 s on 4 vCPUs (Intel Xeon).", "Together these used 28 vCPU-minutes."]}}